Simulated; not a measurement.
{"series": "XPS lines: the Si vacancy in a stack of SiO₂ on the polar faces of 4H-SiC, by its depth at interface 2, the C face, (000-1), of 4H-SiC under SiO₂", "what_changes": "its depth. The atom with the hole differs too, as each member says", "about": "These values are gathered from the members' own records, and the series may have further members that aren't given here. A pair of members is compared in the methods that have both. The methods disagree on it if two put it in opposite orders, each by more than any stated margin, and it's otherwise too close to tell if one is within that margin. Signs are counted likewise. A percentage is null where the mean size is within the margin. Agreement between methods doesn't show that they're right.", "quantities": [{"quantity": "the change that the defect makes in an atom's C 1s binding energy, in eV, with the defect in charge +2", "methods_and_checks": ["XPS binding energies by ΔSCF in VASP 6.6.1, with plane waves to 420 eV and PAW potentials, in the screened hybrid HSE06, the meta-GGA r²SCAN and the GGA PBEsol, each self-consistent. A binding energy is the total energy with one core electron taken from one atom, less the ground state's, with the atoms held. The valence electrons relax about the hole. The hole is spherical and has no spin, and the other core electrons are frozen, so there are no multiplets, spin–orbit splittings, satellites or widths. The structures were relaxed beforehand in our DFT code's HSE06. The runs have the one k-point (¼, ¼, ¼). The electron leaves the cell, and the hole's periodic images are removed by this study's own solution of Komsa and Pasquarello's model, with the layers' calculated optical permittivities. That leaves a lone hole at its nearest interface, with the thick layer on each side going on for ever, and with any layer of under 8.5 Å between them as it is. No layer has free carriers. The defect has the lowest form that a search found near its site, from starts that were built by rule or proposed by learned potentials. It's named as it was built, and its bonds show what it became. Only a few of the added and near atoms have a hole. Most near ones were picked for a bond to an added atom or for the largest change of their potential in our DFT code, so they aren't typical. Each charge has the spin that a search for lower electronic states found in our DFT code, and keeps it with the hole. Of the charges that stayed at the defect, those given are up to three that HSE06 has lowest as the Fermi level crosses the gap of 4H-SiC, with the one at its top, and the neutral one of a bare O vacancy. None under −4 was tried, and those over +4 only for some impurities and added protons. The defect's own images are removed by that model too, with static permittivities, and its cell is lined up with the clean stack at the far atoms. Each binding energy is calculated as a difference from the same line in a gas, and put on an absolute scale by the measured C 1s at 290.91 eV in CH₄ (as given in Huang, J. Chem. Theory Comput., 20, 7990, 2024). A shift uses no measured value. The valence edge of 4H-SiC is its bulk's, at the layer's middle in the clean stack, in each functional's own bands, and a crystal's includes spin–orbit coupling. Its distance from this cell's last filled level is our DFT code's, with r²SCAN's for PBEsol. A measurement from the Fermi level is higher by that level's height over the edge. Against measurements, this study's HSE06 values (r²SCAN's at metals) were off on average by 0.32 eV (28.4%) in 55 shifts of atoms at interfaces or defects (with the right sign in 50 of the 51 of 0.3 eV or more), 0.33 eV (12.1%) in 16 shifts between layers (with the right sign in 16 of the 16 of 0.3 eV or more) and 0.42 eV (42% of a typical shift of 1 eV) in 38 lines counted from another element's or from a metal's Fermi level. Our marks are 25% with nine right signs in ten for each of the first two groups, and 0.5 eV for the third. By those, the first misses. Without GeO₂'s values, whose miss led us to change Ge's PAW file, the first group was 0.29 eV (26.6%) off, and the first misses. 49 more measured values have no calculated one. A measured peak's assignment to a bonding is itself often inferred, and some were measured on another shell, as Ga's and Ge's 3d. As a test of the frozen core, HSE06's shifts between gas molecules were set against all-electron ΔSCF in PySCF: C 1s was, on average over 6 shifts, 0.09 eV (2%) off, mostly too large. Each value is one atom's, in one small model, and atoms of one bonding differ by a few tenths of an eV in a glass. The core is frozen but for the hole."], "members": [{"member": "a vacancy of Si (built at Si53), 3.8 Å into the 4H-SiC from interface 2: C41, 1.6 Å from the defect's centre, with bonds to three Si and one C", "note": "With the defect in charge +2, a neighbouring C has moved into the vacant site; C68 lies 2.4 Å from its own site in the clean stack; C68 has moved onto the site of Si53.", "HSE06": 1.94, "r²SCAN": 1.87, "PBEsol": 1.74}, {"member": "a vacancy of Si (built at Si90), 6.4 Å into the 4H-SiC from interface 2: C67, 1.6 Å from the defect's centre, with bonds to three Si and one C", "note": "With the defect in charge +2, a neighbouring C has moved into the vacant site; C74 lies 2.4 Å from its own site in the clean stack; C74 has moved onto the site of Si90.", "HSE06": 1.9, "r²SCAN": 1.84, "PBEsol": 1.72}], "agreement": {"margin": 0.1, "all methods": {"on_each_member's_sign": {"agree": 2, "disagree": 0}, "on_each_pair's_order": {"agree": 0, "disagree": 0, "too_close_to_tell": 1}}, "r²SCAN against HSE06": {"on_each_member's_sign": {"agree": 2, "disagree": 0}, "on_each_pair's_order": {"agree": 0, "disagree": 0, "too_close_to_tell": 1}, "mean_difference": -0.065, "mean_absolute_difference_as_percent_of_the_mean_size": 3.4, "mean_absolute_difference_in_changes_between_members_as_percent_of_their_mean_size": null}, "PBEsol against HSE06": {"on_each_member's_sign": {"agree": 2, "disagree": 0}, "on_each_pair's_order": {"agree": 0, "disagree": 0, "too_close_to_tell": 1}, "mean_difference": -0.19, "mean_absolute_difference_as_percent_of_the_mean_size": 9.9, "mean_absolute_difference_in_changes_between_members_as_percent_of_their_mean_size": null}}}, {"quantity": "the change that the defect makes in an atom's C 1s binding energy, in eV, with the defect in charge +1", "methods_and_checks": ["XPS binding energies by ΔSCF in VASP 6.6.1, with plane waves to 420 eV and PAW potentials, in the screened hybrid HSE06, the meta-GGA r²SCAN and the GGA PBEsol, each self-consistent. A binding energy is the total energy with one core electron taken from one atom, less the ground state's, with the atoms held. The valence electrons relax about the hole. The hole is spherical and has no spin, and the other core electrons are frozen, so there are no multiplets, spin–orbit splittings, satellites or widths. The structures were relaxed beforehand in our DFT code's HSE06. The runs have the one k-point (¼, ¼, ¼). The electron leaves the cell, and the hole's periodic images are removed by this study's own solution of Komsa and Pasquarello's model, with the layers' calculated optical permittivities. That leaves a lone hole at its nearest interface, with the thick layer on each side going on for ever, and with any layer of under 8.5 Å between them as it is. No layer has free carriers. The defect has the lowest form that a search found near its site, from starts that were built by rule or proposed by learned potentials. It's named as it was built, and its bonds show what it became. Only a few of the added and near atoms have a hole. Most near ones were picked for a bond to an added atom or for the largest change of their potential in our DFT code, so they aren't typical. Each charge has the spin that a search for lower electronic states found in our DFT code, and keeps it with the hole. Of the charges that stayed at the defect, those given are up to three that HSE06 has lowest as the Fermi level crosses the gap of 4H-SiC, with the one at its top, and the neutral one of a bare O vacancy. None under −4 was tried, and those over +4 only for some impurities and added protons. The defect's own images are removed by that model too, with static permittivities, and its cell is lined up with the clean stack at the far atoms. Each binding energy is calculated as a difference from the same line in a gas, and put on an absolute scale by the measured C 1s at 290.91 eV in CH₄ (as given in Huang, J. Chem. Theory Comput., 20, 7990, 2024). A shift uses no measured value. The valence edge of 4H-SiC is its bulk's, at the layer's middle in the clean stack, in each functional's own bands, and a crystal's includes spin–orbit coupling. Its distance from this cell's last filled level is our DFT code's, with r²SCAN's for PBEsol. A measurement from the Fermi level is higher by that level's height over the edge. Against measurements, this study's HSE06 values (r²SCAN's at metals) were off on average by 0.32 eV (28.4%) in 55 shifts of atoms at interfaces or defects (with the right sign in 50 of the 51 of 0.3 eV or more), 0.33 eV (12.1%) in 16 shifts between layers (with the right sign in 16 of the 16 of 0.3 eV or more) and 0.42 eV (42% of a typical shift of 1 eV) in 38 lines counted from another element's or from a metal's Fermi level. Our marks are 25% with nine right signs in ten for each of the first two groups, and 0.5 eV for the third. By those, the first misses. Without GeO₂'s values, whose miss led us to change Ge's PAW file, the first group was 0.29 eV (26.6%) off, and the first misses. 49 more measured values have no calculated one. A measured peak's assignment to a bonding is itself often inferred, and some were measured on another shell, as Ga's and Ge's 3d. As a test of the frozen core, HSE06's shifts between gas molecules were set against all-electron ΔSCF in PySCF: C 1s was, on average over 6 shifts, 0.09 eV (2%) off, mostly too large. Each value is one atom's, in one small model, and atoms of one bonding differ by a few tenths of an eV in a glass. The core is frozen but for the hole."], "members": [{"member": "a vacancy of Si (built at Si53), 3.8 Å into the 4H-SiC from interface 2: C41, 1.7 Å from the defect's centre, with bonds to three Si and one C", "note": "With the defect in charge +1, a neighbouring C has moved into the vacant site; C68 lies 2.4 Å from its own site in the clean stack; C68 has moved onto the site of Si53.", "HSE06": 1.14, "r²SCAN": 1.12, "PBEsol": 1.09}, {"member": "a vacancy of Si (built at Si90), 6.4 Å into the 4H-SiC from interface 2: C67, 1.7 Å from the defect's centre, with bonds to three Si and one C", "note": "With the defect in charge +1, a neighbouring C has moved into the vacant site; C74 lies 2.3 Å from its own site in the clean stack; C74 has moved onto the site of Si90.", "HSE06": 1.13, "r²SCAN": 1.12, "PBEsol": 1.08}, {"member": "a vacancy of Si (built at Si90), 6.4 Å into the 4H-SiC from interface 2: C74, 0.5 Å from the defect's centre, with bonds to three C", "note": "With the defect in charge +1, a neighbouring C has moved into the vacant site; C74 lies 2.3 Å from its own site in the clean stack; C74 has moved onto the site of Si90.", "HSE06": 2.69, "r²SCAN": 2.62}], "agreement": {"margin": 0.1, "all methods": {"on_each_member's_sign": {"agree": 3, "disagree": 0}, "on_each_pair's_order": {"agree": 2, "disagree": 0, "too_close_to_tell": 1}}, "r²SCAN against HSE06": {"on_each_member's_sign": {"agree": 3, "disagree": 0}, "on_each_pair's_order": {"agree": 2, "disagree": 0, "too_close_to_tell": 1}, "mean_difference": -0.0333, "mean_absolute_difference_as_percent_of_the_mean_size": 2.0, "mean_absolute_difference_in_changes_between_members_as_percent_of_their_mean_size": 3.8}, "PBEsol against HSE06": {"on_each_member's_sign": {"agree": 2, "disagree": 0}, "on_each_pair's_order": {"agree": 0, "disagree": 0, "too_close_to_tell": 1}, "mean_difference": -0.05, "mean_absolute_difference_as_percent_of_the_mean_size": 4.4, "mean_absolute_difference_in_changes_between_members_as_percent_of_their_mean_size": null}}}, {"quantity": "the change that the defect makes in an atom's C 1s binding energy, in eV, with the defect in charge −3", "methods_and_checks": ["XPS binding energies by ΔSCF in VASP 6.6.1, with plane waves to 420 eV and PAW potentials, in the screened hybrid HSE06, the meta-GGA r²SCAN and the GGA PBEsol, each self-consistent. A binding energy is the total energy with one core electron taken from one atom, less the ground state's, with the atoms held. The valence electrons relax about the hole. The hole is spherical and has no spin, and the other core electrons are frozen, so there are no multiplets, spin–orbit splittings, satellites or widths. The structures were relaxed beforehand in our DFT code's HSE06. The runs have the one k-point (¼, ¼, ¼). The electron leaves the cell, and the hole's periodic images are removed by this study's own solution of Komsa and Pasquarello's model, with the layers' calculated optical permittivities. That leaves a lone hole at its nearest interface, with the thick layer on each side going on for ever, and with any layer of under 8.5 Å between them as it is. No layer has free carriers. The defect has the lowest form that a search found near its site, from starts that were built by rule or proposed by learned potentials. It's named as it was built, and its bonds show what it became. Only a few of the added and near atoms have a hole. Most near ones were picked for a bond to an added atom or for the largest change of their potential in our DFT code, so they aren't typical. Each charge has the spin that a search for lower electronic states found in our DFT code, and keeps it with the hole. Of the charges that stayed at the defect, those given are up to three that HSE06 has lowest as the Fermi level crosses the gap of 4H-SiC, with the one at its top, and the neutral one of a bare O vacancy. None under −4 was tried, and those over +4 only for some impurities and added protons. The defect's own images are removed by that model too, with static permittivities, and its cell is lined up with the clean stack at the far atoms. Each binding energy is calculated as a difference from the same line in a gas, and put on an absolute scale by the measured C 1s at 290.91 eV in CH₄ (as given in Huang, J. Chem. Theory Comput., 20, 7990, 2024). A shift uses no measured value. The valence edge of 4H-SiC is its bulk's, at the layer's middle in the clean stack, in each functional's own bands, and a crystal's includes spin–orbit coupling. Its distance from this cell's last filled level is our DFT code's, with r²SCAN's for PBEsol. A measurement from the Fermi level is higher by that level's height over the edge. Against measurements, this study's HSE06 values (r²SCAN's at metals) were off on average by 0.32 eV (28.4%) in 55 shifts of atoms at interfaces or defects (with the right sign in 50 of the 51 of 0.3 eV or more), 0.33 eV (12.1%) in 16 shifts between layers (with the right sign in 16 of the 16 of 0.3 eV or more) and 0.42 eV (42% of a typical shift of 1 eV) in 38 lines counted from another element's or from a metal's Fermi level. Our marks are 25% with nine right signs in ten for each of the first two groups, and 0.5 eV for the third. By those, the first misses. Without GeO₂'s values, whose miss led us to change Ge's PAW file, the first group was 0.29 eV (26.6%) off, and the first misses. 49 more measured values have no calculated one. A measured peak's assignment to a bonding is itself often inferred, and some were measured on another shell, as Ga's and Ge's 3d. As a test of the frozen core, HSE06's shifts between gas molecules were set against all-electron ΔSCF in PySCF: C 1s was, on average over 6 shifts, 0.09 eV (2%) off, mostly too large. Each value is one atom's, in one small model, and atoms of one bonding differ by a few tenths of an eV in a glass. The core is frozen but for the hole."], "members": [{"member": "a vacancy of Si (built at Si53), 3.8 Å into the 4H-SiC from interface 2: C41, 2.0 Å from the defect's centre, with bonds to three Si", "HSE06": -3.27, "r²SCAN": -3.22, "PBEsol": -3.03}, {"member": "a vacancy of Si (built at Si53), 3.8 Å into the 4H-SiC from interface 2: C68, 2.1 Å from the defect's centre, with bonds to three Si", "HSE06": -3.18, "r²SCAN": -3.13, "PBEsol": -2.96}, {"member": "a vacancy of Si (built at Si90), 6.4 Å into the 4H-SiC from interface 2: C67, 2.1 Å from the defect's centre, with bonds to three Si", "HSE06": -3.18, "r²SCAN": -3.13, "PBEsol": -2.94}, {"member": "a vacancy of Si (built at Si90), 6.4 Å into the 4H-SiC from interface 2: C74, 2.1 Å from the defect's centre, with bonds to three Si", "HSE06": -3.18, "r²SCAN": -3.13, "PBEsol": -2.94}], "agreement": {"margin": 0.1, "all methods": {"on_each_member's_sign": {"agree": 4, "disagree": 0}, "on_each_pair's_order": {"agree": 0, "disagree": 0, "too_close_to_tell": 6}}, "r²SCAN against HSE06": {"on_each_member's_sign": {"agree": 4, "disagree": 0}, "on_each_pair's_order": {"agree": 0, "disagree": 0, "too_close_to_tell": 6}, "mean_difference": 0.05, "mean_absolute_difference_as_percent_of_the_mean_size": 1.6, "mean_absolute_difference_in_changes_between_members_as_percent_of_their_mean_size": null}, "PBEsol against HSE06": {"on_each_member's_sign": {"agree": 4, "disagree": 0}, "on_each_pair's_order": {"agree": 0, "disagree": 0, "too_close_to_tell": 6}, "mean_difference": 0.235, "mean_absolute_difference_as_percent_of_the_mean_size": 7.3, "mean_absolute_difference_in_changes_between_members_as_percent_of_their_mean_size": null}}}]}